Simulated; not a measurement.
{"title": "Dissociative adsorption, on bare Ir(111): Si₂H₆ dissociates at its bond to SiH₃", "sort": "dissociative adsorption", "process": "Steps of this sort occur in chemical vapour and atomic layer deposition. These molecules and this surface are one of many combinations that were calculated for comparison, and need not be a working process.", "equation": "Si₂H₆ → SiH₃* + SiH₃*", "notation": "A star marks what is bound to the surface. SiH₃ is silyl.", "surface": "bare Ir(111)", "molecules": ["Si₂H₆, disilane"], "series": [{"series": "on several surfaces: Si₂H₆ dissociates at its bond to SiH₃", "what_changes": "the surface", "here": "bare Ir(111)"}, {"series": "on bare Ir(111): SiH₃L dissociates at its bond to L", "what_changes": "the ligand L", "here": "SiH₃"}], "method": {"slab": "The slab was cut from the bulk crystal, with 4 atomic layers. The lowest 2 are held at the bulk's places. The cell has r²SCAN+rVV10's own lattice constants. For this record DFT relaxed all but the 32 held atoms of the slab's 64 (Ir₆₄), in a periodic cell of 10.84 by 10.84 Å at 120° (1.02 nm²) that is 25 Å high.", "dft": "Plane-wave PAW DFT in our DFT code, with a cutoff of 570 eV (around which the plane waves fade out), a 3×3 mesh of k-points shifted from Γ by 0.5 and 0.5 of a step, Gaussian smearing of 0.2 eV and a dipole correction. Each gas is one molecule in a box, at the same cutoff. Structures were converged on r²SCAN+rVV10's own forces, to 0.03 eV/Å unless a doubt says otherwise, by our optimiser, in which a learned potential only chooses the next point. Each energy is then a single point with a search for lower electronic states, magnetic ones included. The values in rev-vdW-DF2 and RPBE are such single points on r²SCAN+rVV10's structures, and not those methods' own minima or saddles. RPBE has no dispersion term, so can put a state that dispersion binds, as it does a large adsorbed molecule, far too high.", "search": "Paths were searched with the potential PET-MAD (PET-MAD-S 1.6, learned from r²SCAN without spin), with D3(BJ) added. From 3 choices of reacting atoms it relaxed 160 poses with the bonds half made, tried to climb from 0 of them to saddles, and drove the bonds from 20 other starts, and found 8 paths, repeats included. The choices were of these sorts: over one Ir atom; with the molecule's Si brought to an Ir atom bonded to nine Ir, and its Si to an Ir atom bonded to nine Ir; with only the ligand brought to an Ir atom bonded to nine Ir. A second learned potential made 64 further searches for saddles and relaxed 200 poses of the adsorbed gas. One of the lowest paths was then tried in DFT. A lower path, or another reaction altogether, may exist. Any barrier between the gas and the path's start wasn't searched for in DFT.", "zero_point_terms": "They are harmonic, from the vibrations of 9 atoms at and around the reacting bonds, with all the others held. Each is for r²SCAN+rVV10's own states, and needn't suit a method whose value is between others."}, "known_errors": ["This sort of step missed our check against measurements. Against 10 barriers from the gas to the dissociation of H₂, CH₄ and NH₃ on elemental metals, derived from experiments, r²SCAN+rVV10 was off by 0.34 eV on average (55% of their mean size), and too low in 9. Of 24 differences over 0.3 eV between those cases, r²SCAN+rVV10 had the right sign in 24, and was off by 0.26 eV (35%) on average. Most of the references are for a rigid face, where ours relaxes. That of H₂ on Ru is on the way in from the gas, where ours is a later saddle. No precursor was checked.", "In 97 random steps of this kind, searched with one potential, a second search with twice the tries found a path more than 0.1 eV lower, or one with no barrier, in 16, where barriers averaged 0.9 eV. Three slower ones hadn't ended, and neither search can find a mechanism that wasn't among its routes.", "On our structures, mostly of non-metals, VASP's single points repeated 133 of r²SCAN+rVV10's barriers to 0.008 eV on average (1% of their mean size), and 159 reaction energies to 0.012 eV (1%). A finer k-mesh moved such values by under 0.01 eV on average (under 1%), and by 0.17 eV at most.", "Energies are electronic ones, extrapolated to no smearing, with no zero-point, thermal or entropy terms and no spin–orbit coupling. They hold for this slab and coverage, and the slab's size wasn't varied for this case."], "doubts": ["Some of these results are doubtful; see the notes after them."], "reacting_bonds": {"site_and_mechanism": "over one Ir atom", "bonds_to_break": ["Si65–Si69"], "pairs_that_the_search_drew_together": ["Si65–Ir52", "Si69–Ir52"]}, "outcome": "No barrier was found along this path. DFT followed it downhill to the reacted state. It starts 0.41 eV below the reactants apart, with the gas's nearest atom 3.4 Å from one of the surface's.", "values": [{"quantity": "barrier from the path's start to its end", "definition": "No saddle was found, in r²SCAN+rVV10. The other methods didn't test that.", "eV": {"r²SCAN+rVV10": 0.0}}, {"quantity": "reaction energy, with further reactions", "definition": "The energy of the path's end less that of the reactants apart. It's negative where the step releases energy. The product is the minimum in which this path ends, and may not be the lowest. It isn't that of the equation as written, since other bonds have changed too (in the path's end, Ir49–Si65, Ir49–H67, Ir51–Si69, Ir51–H71, Ir64–Si65 and Ir64–H68 formed, and Si65–H67, Si65–H68 and Si69–H71 parted).", "eV": {"r²SCAN+rVV10": -5.53, "rev-vdW-DF2": -4.65, "RPBE": -3.4}, "agreement": "The slab's 2 methods with dispersion agree on the sign, and span 0.88 eV, or 16% of r²SCAN+rVV10's value. RPBE, without dispersion, has the same sign as r²SCAN+rVV10.", "zero_point_term_to_add_eV": {"r²SCAN+rVV10": -0.04}}], "states": {"about": "All of these are r²SCAN+rVV10's, unless a key names another method. An atom's number is its place in the cell, and a bonded neighbour is any atom within about 1.3 times the sum of the covalent radii, which at a saddle can be a mere contact. Energies count from the surface before the step, with any arriving gas far away. Stiff vibrations are the harmonic ones above 1300 cm⁻¹, of the atoms around the reacting bonds alone. Bader's charges are left out where their basins were doubtful, and on a slab with covalent bonds between like atoms, where their signs can mislead. Löwdin's are on another scale, and are too positive by the electrons that their orbitals miss, as their mean shows. Where a molecule has no bound empty level, its LUMO is a state of its box. A d band's centre is taken from 10 eV below the Fermi level to 5 eV above. The dipole is the whole cell's, and is positive where its positive end is on top.", "in_order": [{"state": "the surface before the step", "is": "a minimum", "bonded_neighbours_Å": {"Ir52": "9 Ir at 2.68 to 2.71"}, "bader_charges_e": {"Ir52": -0.07}, "loewdin_charges_e": {"Ir52": 0.13, "mean of all atoms": 0.19}, "work_function_eV": 5.63, "d_band_centres_from_the_fermi_level_eV": {"Ir52": -2.39}, "dipole_e_Å": 0.01}, {"state": "the arriving gas", "is": "a molecule of Si₂H₆", "lengths_Å": {"Si65–Si69": 2.33}, "stiff_vibrations_per_cm": [2208, 2215, 2216, 2217, 2226, 2226], "bonded_neighbours_Å": {"Si65": "H66 1.48, H68 1.48, H67 1.48, Si69 2.33", "Si69": "H72 1.48, H70 1.48, H71 1.48, Si65 2.33"}, "loewdin_charges_e": {"Si65": 0.4, "Si69": 0.4, "mean of all atoms": 0.05}, "homo_lumo_gap_eV": {"r²SCAN+rVV10": 7.19}}, {"state": "the path's start", "is": "no minimum, but the point from which DFT's free relaxation began, as the potential's search placed it", "energy_eV": -0.41, "lengths_Å": {"Si65–Si69": 2.35, "Si65–Ir52": 4.1, "Si69–Ir52": 4.09}}, {"state": "the path's end", "is": "a minimum", "energy_eV": -5.53, "lengths_Å": {"Si65–Si69": 2.94, "Si65–Ir52": 2.31, "Si69–Ir52": 2.35}, "stiff_vibrations_per_cm": [2107, 2128, 2134, 2140, 2169, 2242], "bonded_neighbours_Å": {"Ir52": "Si65 2.31, Si69 2.35, 9 Ir at 2.69 to 2.86", "Si65": "H66 1.48, Ir49 2.30, Ir64 2.31, Ir52 2.31", "Si69": "H70 1.49, H72 1.49, Ir51 2.33, Ir52 2.35"}, "bader_charges_e": {"Ir52": -0.96, "Si65": 2.21, "Si69": 2.39, "sum over the atoms from the gas": 2.37}, "loewdin_charges_e": {"Ir52": 0.17, "Si65": 0.23, "Si69": 0.26, "mean of all atoms": 0.17}, "work_function_eV": 4.86, "dipole_e_Å": 0.44, "other_bonds_since_the_reactants": "Ir49–Si65, Ir49–H67, Ir51–Si69, Ir51–H71, Ir64–Si65 and Ir64–H68 formed, and Si65–H67, Si65–H68 and Si69–H71 parted"}]}, "structures": {"about": "Positions in Å of the reacting groups and the atoms that hold them, with the vacuum along +z. The slab is periodic in its plane, so two bonded atoms may be printed a cell apart. The minima and saddles are r²SCAN+rVV10's.", "the path's start": "Ir49 0.00 6.26 12.57; Ir51 2.71 1.56 12.57; Ir52 1.36 3.91 12.57; Ir64 -1.35 3.91 12.57; Si65 0.72 4.91 16.49; H66 0.54 5.36 17.90; H67 1.41 5.99 15.74; H68 -0.62 4.70 15.89; Si69 1.99 2.92 16.49; H70 3.33 3.14 15.89; H71 1.30 1.84 15.75; H72 2.18 2.48 17.90", "the path's end": "Ir49 0.00 6.37 12.73; Ir51 2.75 1.52 12.78; Ir52 1.41 3.92 12.72; Ir64 -1.45 3.86 12.75; Si65 -0.02 4.72 14.34; H66 -0.09 4.78 15.82; H67 0.02 6.93 14.23; H68 -1.90 3.55 14.25; Si69 2.17 2.79 14.65; H70 3.23 3.38 15.51; H71 3.04 0.84 14.20; H72 1.17 2.22 15.59"}, "notes_on_the_results": {"doubts": ["By the path's end, Ir49–Si65, Ir49–H67, Ir51–Si69, Ir51–H71, Ir64–Si65 and Ir64–H68 formed, and Si65–H67, Si65–H68 and Si69–H71 parted too. The equation doesn't show that, and the energies include it."]}, "run_times": ["search for the step's paths with the learned potential PET-MAD and D3(BJ) (72 atoms): 1,692 s on 16 vCPUs (AMD EPYC).", "first guesses at the step's saddles with the learned potential PET-MAD and D3(BJ) (72 atoms): 360 s on 16 vCPUs (AMD EPYC).", "searches for saddles and their ends with a learned potential, and not DFT (72 atoms): 115 s on one shared H100.", "relaxations with a learned potential, and not DFT, 2 runs (72 atoms): 42 to 56 s each on one shared H100.", "checks of the proposed structures with the learned potential PET-MAD and D3(BJ), 2 runs (72 atoms): 19 to 84 s each on 8 vCPUs (AMD EPYC).", "r²SCAN+rVV10 relaxation in our DFT code, with the learned potential PET-MAD choosing the steps, 2 runs (64 to 72 atoms): 95 to 268 s each on 16 vCPUs (AMD EPYC, Intel Xeon).", "r²SCAN+rVV10 single point in our DFT code, with a search for lower electronic states, 4 runs (64 to 72 atoms): 545 to 901 s each on 16 vCPUs (AMD EPYC, Intel Xeon).", "r²SCAN+rVV10 relaxation of a molecule in our DFT code, with the learned potential PET-MAD choosing the steps (8 atoms): 38 s on 8 vCPUs (AMD EPYC).", "r²SCAN+rVV10 single point of a molecule in our DFT code, with a search for lower electronic states (8 atoms): 43 s on 8 vCPUs (Intel Xeon).", "r²SCAN+rVV10 search for saddles and their ends in our DFT code, with the learned potential PET-MAD choosing the steps (72 atoms): 1,467 s on 16 vCPUs (Intel Xeon).", "search for the lowest product with the learned potential PET-MAD and D3(BJ) (72 atoms): 238 s on 16 vCPUs (AMD EPYC).", "rev-vdW-DF2 single point of a molecule in our DFT code, with a search for lower electronic states (8 atoms): 44 s on 8 vCPUs (Intel Xeon).", "RPBE single point of a molecule in our DFT code, with a search for lower electronic states (8 atoms): 26 s on 8 vCPUs (Intel Xeon).", "rev-vdW-DF2 single point in our DFT code, with a search for lower electronic states, 2 runs (64 to 72 atoms): 251 to 603 s each on 16 vCPUs (AMD EPYC, Intel Xeon).", "RPBE single point in our DFT code, with a search for lower electronic states, 2 runs (64 to 72 atoms): 260 to 355 s each on 16 vCPUs (AMD EPYC).", "r²SCAN+rVV10 force constants by finite differences in our DFT code, 2 runs (64 to 72 atoms): 198 to 3,308 s each on 16 vCPUs (AMD EPYC, Intel Xeon 6975P-C).", "r²SCAN+rVV10 force constants by finite differences in our DFT code (8 atoms): 343 s on 8 vCPUs (Intel Xeon)."]}